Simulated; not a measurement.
{"formula": "Y3NiAlS7", "space_group": "P6_3", "property": "relaxed structure and formation energy", "method": {"name": "r²SCAN", "program": "dft", "known_error": "On compounds other than oxides and halides in our tests, it missed measured formation enthalpies by 0.06 eV per atom and volumes by 1.6% on average. Its competing phases and elements may have used any of our builds. Put on one zero, their energies agreed within 0.13 meV per atom in nine of ten, but about one magnetic run in fifty ended in another state."}, "notes": ["A learned potential took the relaxation's first steps, and DFT finished it. No distortion of lower symmetry was looked for, except any that an order of spins or orbitals brings, so the crystal may be unstable against one.", "The hull is built from a list of measured and predicted phases of these elements, in the same method. Most of those were relaxed by a learned potential and then loosely by DFT, which in a few left the potential's cell as it was.", "In our tests the cohesive energies of 22 transition metals missed by 0.4 eV per atom on average, and a compound carries its elements' errors in proportion.", "A label such as S1 counts that element's sites, in the structure's order.", "Our list of phases has no other structure of this formula, so none was compared.", "r²SCAN can choose the wrong magnetic order, or give one to a crystal that really has none."], "caution": "Some of these results are doubtful; see the notes after them.", "values": {"formation_energy_eV_per_atom": -1.853, "energy_above_hull_meV_per_atom": 4, "cohesive_energy_eV_per_atom": 5.29, "band_gap_eV": 1.63, "gap_is_direct": false, "least_direct_gap_eV": 1.7, "density_g_per_cm3": 3.92, "volume_Å3_per_atom": 20.35, "magnetic_order": "antiferromagnetic", "kind_of_order_is_decided_in_this_method": true, "net_moment_μB_per_formula_unit": 0.0, "dimensions_of_bonding": 3, "is_polar": true, "nearest_neighbours_Å": {"Al–S": 2.23, "Ni–S": 2.42, "Y–S": 2.75}, "neighbours": {"Y": "7 S at 2.75 to 2.99 Å", "Ni": "6 S (3 at 2.42 and 3 at 2.51 Å) [NiS₆ octahedron, angles 83 to 95°]", "Al": "4 S (1 at 2.23 and 3 at 2.24 Å) [AlS₄ tetrahedron, angles 103 to 115°]", "S1": "1 Al at 2.23 Å and 3 Y at 2.75 Å", "S2": "1 Al at 2.24 Å and 3 Y (1 at 2.77, 1 at 2.84 and 1 at 2.99 Å)", "S3": "2 Ni at 2.42 and 2.51 Å and 3 Y (1 at 2.76, 1 at 2.78 and 1 at 2.86 Å)"}, "shortest_distances_of_other_pairs_Å": {"Ni–Ni": 3.07, "Y–Ni": 3.3, "Y–Al": 3.57}, "lowest_mixture_of_other_formulas": [{"formula": "Y3AlS6", "space_group": "Cmc2_1", "share_of_atoms": 0.833, "formation_energy_eV_per_atom": -2.131, "structure_is_by_analogy": true}, {"formula": "NiS", "space_group": "P6_3/mmc", "share_of_atoms": 0.167, "formation_energy_eV_per_atom": -0.486}], "energy_above_that_mixture_meV_per_atom": 4}, "structure": {"cell": {"a": 9.578, "c": 6.148}, "sites": [["Y", "6c", 0.1545, 0.3769, 0], ["Ni", "2a", 0, 0, 0.3337], ["Al", "2b", "1/3", "2/3", 0.4258], ["S", "2b", "1/3", "2/3", 0.7883], ["S", "6c", 0.0907, 0.5694, 0.2717], ["S", "6c", 0.1003, 0.2314, 0.5945]], "relaxed_in": "r²SCAN", "before_relaxation": {"source": "a calculated one from the Materials Project", "space_group": "P6_3", "cell": {"a": 9.539, "c": 6.168}, "sites": [["Y", "6c", 0.1508, 0.3756, 0], ["Ni", "2a", 0, 0, 0.3286], ["Al", "2b", "1/3", "2/3", 0.4311], ["S", "2b", "1/3", "2/3", 0.7919], ["S", "6c", 0.0893, 0.5708, 0.2736], ["S", "6c", 0.0976, 0.2314, 0.5955]]}}, "notes_on_the_results": {"notes": ["Through its 7 S, Y shares a face with 1 Ni, edges with 4 Y, 1 Ni and 1 Al, and corners with 6 Y, 1 Ni and 2 Al. Through its 6 S, Ni shares faces with 3 Y and 2 Ni, edges with 3 Y, and corners with 3 Y. Through its 4 S, Al shares edges with 3 Y, and corners with 6 Y.", "The formation energy is relative to hcp Y (ferromagnetic in r²SCAN, unlike the real metal; the moments lower that metal by about 40 meV per Y atom), ferromagnetic fcc Ni, fcc Al and orthorhombic S₈.", "The relaxed crystal is itself among the listed phases, one from the Materials Project, and the Materials Project or the COD lists a sample in its space group.", "The band gap is indirect, from a point near k = (0.19, 0, 0.3) to L. The least direct gap lies at a point near k = (0.2, 0.07, 0.29). Here k is in the reciprocal axes of the conventional cell.", "Without a U, the gap in r²SCAN of a compound with moments on an open d shell can be several times too narrow."]}, "run_times": {"relaxation_and_ground_state": ["The learned potential PET-OMat, first guess at the structure, which DFT may not use (24 atoms): 8 s on 4 vCPUs (AMD EPYC).", "r²SCAN single point, 3 runs (24 atoms, 36 k-points): from 18 s (light settings) to 45 s (spin-polarised) on 4 vCPUs, summing to 96 s.", "r²SCAN single point, 8 runs (spin-polarised): from 8 s (24 atoms, 36 k-points, light settings) to 50 s (48 atoms, 32 k-points, light settings) on 16 vCPUs (AMD EPYC), summing to 3.6 min.", "r²SCAN relaxation, 2 runs (24 atoms, 36 k-points, spin-polarised): 25 s (7 steps) and 26 s (5 steps) on 16 vCPUs (AMD EPYC).", "r²SCAN single point with band energies, 2 runs (24 atoms, 96 k-points, spin-polarised): 57 s (bands at 61 k-points) and 73 s (bands at 96 k-points) on 16 vCPUs (AMD EPYC).", "Together these used 1.9 vCPU-hours."]}}